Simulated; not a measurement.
{"material": "amorphous As₂₈Sb₆Te₅₂Se₁₄", "nominal_atomic_percent": {"As": 28.0, "Sb": 6.0, "Se": 14.0, "Te": 52.0}, "how_its_cells_were_made": "A learned potential (a NEP) cooled 6 melts of about 100 atoms (starting temperature 1200 K) at 0.7 K/ps, under 0.3 GPa, and another, PET-MAD, annealed them. VASP, in r²SCAN+rVV10 without spin, then relaxed each glass's atoms and volume at 0 K. The melts were cooled under a load, which was chosen to bring six trial glasses near their measured densities. So fast a quench leaves more disorder than a real glass has, and the composition may really crystallise or unmix.", "cell": "Number 1 of 6. One cell's values scatter about the glass's.", "atoms_in_the_cell": {"As": 28, "Sb": 6, "Se": 14, "Te": 52}, "structure": {"method": "A learned potential's quench, last relaxed in r²SCAN+rVV10 by our DFT code.", "cubic_cell_side_angstrom": 14.995, "positions_angstrom": {"As": [[5.49, 11.31, 3.49], [6.74, 13.83, 1.48], [12.3, 13.18, 5.27], [1.95, 9.43, 10.43], [14.7, 13.65, 0.66], [10.35, 12.15, 14.14], [3.84, 3.72, 10.98], [7.78, 6.3, 11.55], [2.21, 11.22, 12.24], [0.5, 4.49, 13.25], [6.65, 11.29, 1.29], [7.99, 2.38, 4.84], [8.03, 0.02, 7.64], [10.24, 5.86, 11.45], [9.05, 12.32, 10.79], [11.91, 9.86, 3.2], [4.64, 12.52, 8.48], [6.07, 0.45, 11.07], [6.87, 5.62, 3.87], [2.65, 14.7, 5.8], [10.29, 0.38, 8.52], [11.29, 12.12, 11.86], [8.62, 14.94, 5.2], [7.14, 0.21, 13.32], [1.27, 6.45, 10.07], [9.73, 2.8, 13.92], [12.15, 5.05, 1.21], [7.26, 2.72, 13.71]], "Sb": [[0.2, 6.57, 6.23], [13.93, 1.86, 1.26], [1.5, 11.44, 3.64], [4.02, 7.71, 4.42], [4.72, 7.61, 8.3], [10.55, 8.29, 6.06]], "Se": [[3.52, 10.0, 2.7], [2.97, 12.28, 5.64], [14.49, 0.63, 3.6], [5.25, 5.36, 5.57], [6.03, 7.42, 2.59], [1.33, 1.8, 0.21], [14.15, 4.26, 2.31], [14.32, 6.51, 8.71], [9.65, 8.57, 12.77], [4.36, 9.55, 10.05], [5.06, 13.66, 3.24], [1.96, 8.43, 6.41], [5.24, 14.63, 14.74], [5.82, 1.75, 3.76]], "Te": [[14.79, 12.25, 11.92], [7.03, 3.69, 11.29], [13.25, 9.27, 6.11], [9.69, 5.47, 14.02], [7.38, 6.78, 8.99], [13.05, 7.37, 0.19], [1.13, 3.78, 10.79], [11.83, 9.53, 11.99], [8.64, 10.6, 2.82], [10.66, 6.21, 3.11], [11.17, 4.09, 4.89], [11.09, 14.66, 14.18], [0.7, 14.85, 13.53], [2.97, 2.96, 5.28], [7.89, 11.94, 13.13], [3.59, 1.21, 11.65], [1.12, 10.84, 8.36], [12.54, 12.41, 2.69], [13.08, 3.31, 13.16], [11.29, 12.9, 8.43], [11.17, 0.61, 5.17], [13.51, 1.37, 11.24], [9.43, 14.99, 10.99], [10.1, 3.41, 10.25], [14.99, 6.96, 12.31], [4.71, 14.95, 7.42], [0.13, 2.41, 5.31], [4.3, 7.18, 12.13], [1.47, 13.38, 9.49], [10.08, 12.02, 6.1], [14.13, 8.6, 2.41], [6.99, 11.33, 8.02], [3.3, 4.66, 1.6], [0.51, 0.17, 7.36], [6.01, 9.33, 6.4], [10.82, 5.75, 7.15], [12.68, 3.16, 9.25], [1.89, 4.41, 7.34], [5.3, 12.94, 11.01], [10.4, 9.11, 1.13], [13.88, 11.41, 14.5], [1.83, 6.39, 3.2], [1.72, 9.85, 14.41], [2.11, 13.34, 1.7], [10.7, 0.0, 1.89], [7.46, 2.6, 7.39], [4.39, 8.96, 14.18], [10.23, 8.71, 8.85], [9.57, 2.64, 1.57], [3.97, 4.68, 13.42], [12.84, 9.82, 8.91], [5.9, 3.65, 2.05]]}}, "density": {"method": "The volume that VASP's r²SCAN+rVV10 gave after the learned potential's quench.", "known_error": "It was about 4% under the measured density in 32 chalcogenide glasses and films.", "g_per_cm3": 5.21}, "thermal_conductivity": {"method": "Calculated by the harmonic theory of Allen and Feldman, in r²SCAN+rVV10 without spin, by our plane-wave PAW DFT code. That relaxed the cell's atoms again at its volume, to 0.003 eV/Å, and found its force constants by perturbation theory, at 300 eV and Γ. They were interpolated to 4×4×4 wavevectors. The long-ranged forces of the Born charges are left out in this cell, and the levels there are smeared by 0.05 eV. A mode's diffusivity sums its couplings to the others by the heat flux, and we gave that sum's delta function a Gaussian's standard deviation of 0.29 meV, which is four spacings of the lower half of the modes. The modes have Bose–Einstein statistics, and the structure is frozen at every temperature. Anharmonicity, the long free paths of sound waves, any electrons' heat and a film's interfaces are left out.", "known_error": "It usually reads low, and it failed its check on changes. For about 35 chalcogenide glasses and films at room temperature, it gave a median of about 0.75 of the measured value, and 0.6 to 1.15 for eight in ten. Most bulk selenides read about 0.7, as did Ge₂Sb₂Te₅, the best-measured film, while one laboratory's films and two Te-rich glasses mostly read high. It followed the changes among bulk Ge–Ga–Se glasses, but among like tellurides it did worse than assuming none. Other temperatures are unchecked, and many such glasses soften or crystallise below 600 K.", "cautions": ["Some of these results are doubtful; see the notes after them."], "at_300_k_w_per_m_k": 0.137, "along_x_y_and_z_at_300_k_w_per_m_k": [0.123, 0.145, 0.142], "by_temperature_w_per_m_k": {"100 K": 0.129, "150 K": 0.133, "200 K": 0.135, "250 K": 0.136, "300 K": 0.137, "400 K": 0.137, "500 K": 0.137, "600 K": 0.137}, "notes_on_the_results": {"cautions": ["In this cell, some interpolated modes away from Γ are imaginary, and are left out.", "Its response to a field was very uneven, or off by over 10% by the program's estimate, so it was run again without the field."]}}, "run_times": ["r²SCAN+rVV10 relaxation, perturbation theory with a field and Allen–Feldman sums in our DFT code (100 atoms): 3,673 s on 16 vCPUs (AMD EPYC).", "r²SCAN+rVV10 relaxation, perturbation theory and Allen–Feldman sums in our DFT code (100 atoms): 2,992 s on 16 vCPUs (AMD EPYC)."]}